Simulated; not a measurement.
{"formula": "Hf3Ti", "space_group": "Pmm2", "property": "plasma frequency and Fermi velocity", "method": {"name": "r²SCAN", "program": "The DFT code and BoltzTraP2 26.3.1", "known_error": "In our tests on 28 metals, its plasma frequencies missed the measured ones by 13% in the median and were mostly too high, most of all in the magnets Fe and FeSn, at 1.7 and 2.6 times the measured."}, "notes": ["BoltzTraP2 interpolated the bands from 396 irreducible k-points. The sums over the Fermi surface are at 300 K, without spin–orbit coupling. The plasma frequency is Drude's, unscreened. All electrons are taken to have one mean free path λ, which isn't calculated. Correlations that make electrons heavier are left out."], "structure": {"cell": {"a": 3.15, "b": 4.944, "c": 5.433}, "sites": [["Hf", "1a", 0, 0, 0], ["Hf", "1b", 0, 0.5, 0.3417], ["Hf", "1c", 0.5, 0, 0.5102], ["Ti", "1d", 0.5, 0.5, 0.8376]], "relaxed_in": "r²SCAN", "starting_structure": "a calculated one from the Alexandria database"}, "values": {"plasma_frequency_eV": 3.86, "rms_fermi_velocity_1e5_m_per_s": 4.23, "resistivity_times_mean_free_path_1e-16_ohm_m2": 14.4, "lowest_plasma_frequency_eV": 3.82, "highest_plasma_frequency_eV": 3.91, "resistivity_times_mean_free_path_along_best_axis_1e-16_ohm_m2": 13.4, "resistivity_times_mean_free_path_along_worst_axis_1e-16_ohm_m2": 15.4}, "ground_state": {"method": "r²SCAN", "program": "dft", "energy_above_hull_meV_per_atom": 43, "magnetic_order": "none"}, "notes_on_the_results": {"notes": ["The plasma frequency is 3.91 eV along c, 3.86 along b and 3.82 along a, with a root mean square of 3.86. On their own k-mesh, these sums have 0.67 states per eV and atom at the Fermi level.", "The resistivity times λ is 13.4 × 10⁻¹⁶ Ω m² along b, 14.6 along c and 15.4 along a, with a harmonic mean of 14.4.", "The remaining notes are on the crystal's structure and ground state.", "Another structure of this formula, one from OQMD in space group P6_3/mmc, lies 11 meV per atom below the crystal."]}, "run_times": {"this_property": ["r²SCAN single point with band energies, 3 runs (4 atoms, 540 k-points): from 20 s (bands at 156 k-points) to 29 s (bands at 320 k-points) on 4 vCPUs (Intel Xeon), summing to 76 s.", "BoltzTraP2, band interpolation and Boltzmann transport, 2 runs (4 atoms, 6 bands): 3 s (156 irreducible k-points) and 3 s (396 irreducible k-points) on 4 vCPUs (AMD EPYC).", "Together these used 5.5 vCPU-minutes."]}}